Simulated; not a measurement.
{"material": "BaNi2P4", "space_group": "Immm (71)", "method": "Plane-wave PAW DFT in our DFT code, on a perfect, fully ordered crystal, which may really be disordered, or stable only at another pressure or temperature. The main method, r²SCAN, relaxed it at 0 K within its space group, and searched its primitive cell for a lower electronic or magnetic state. Its Fermi surface is in r²SCAN, PBEsol, LAK (the meta-GGA of Lebeda, Aschebrock and Kümmel), HSE06 and r²SCAN with spin–orbit coupling, all from that structure and any moments, with no further search. Spin–orbit coupling is left out unless it's named. The interpolated bands were cut into sheets at a row of energies, for a thermal mean at 295 K, and Chambers's formula was summed over the electrons' semiclassical orbits on them, without magnetic breakdown. Except in any section on phonons, the scattering isn't calculated. Every state is assumed to have either the same mean free path λ or the same relaxation time, whose size then cancels from the weak-field Hall coefficient.", "definitions": "The Hall tensor R is that of E = (R B) × J, and is negative for electrons. Its mean is a third of its trace. The Hall density is 1/|eR|, from that mean, and counts the carriers only for a single round pocket. ρλ is the resistivity times an equal path, and its mean is that of the mean conductivity. The Hall mobility is the size of the mean R over the mean resistivity, so in an anisotropic metal it mixes directions. It's left out where the anisotropy is extreme, or puts it above the mobility for every choice of axes. The ballistic conductance is per area of the named plane. x lies along a, y in the plane of a and b, and z at right angles to both.", "tests": "Our tests, as shares of a Hall tensor's largest component (or of 0.5e-10 m³/C, if that is more), for assumed scattering: in the main method, finer meshes and sheets moved about 4,000 metals' tensors at 0 K by a median 0.3%, about one in 100 by over 10%, and the worst by 56%. Our own sum over the triangles stands in for the orbits where the usual sheets failed, where ρλ differs over tenfold between directions, or where the tensors at 0 and 295 K lie very far apart. In PBEsol, VASP with BoltzTraP2 repeated 131 cells of up to 8 atoms within a median 2.5% for equal paths and 5% for equal times, though a tenth were over about 20% off, and the worst 73%. The finer settings moved the mean transverse magnetoresistance at 100 T nm by a median 0.3% of itself and up to 20%, where it's over 0.001%. HSE06's k-mesh is twice as coarse as the others', and neither it nor the phonons' meshes were tested.", "lab_check": "Our Hall coefficients missed their lab check, which was fixed beforehand for equal paths. In 15 nonmagnetic compounds at room temperature, two of them silicides and none an aluminide, the main method's differed from the measured ones by a median 59%, with one sign wrong, and 5 of 14 elements' signs were wrong too. For equal times the compounds' differed by 57%, with no sign wrong. With the phonons' own scattering they differed by 39%, with no sign wrong, in the 14 that gave a value. Most of the measurements are of films or were read off figures, and three doubtful ones were left out. Other studies of three of our worst misses, which we looked for only afterwards, differ from those used by up to tenfold and lie nearer to ours, so these figures may overstate our errors up to twofold.", "doubts": ["Some of these results are doubtful; see the notes after them."], "with_the_phonons'_scattering": "Its phonons weren't calculated, so its stability is unchecked too.", "Hall_coefficient_at_295_K_for_assumed_scattering_1e-10_m3_C": {"r²SCAN": {"equal_mean_free_paths": {"field along a": 3.24, "field along b": 7.0, "field along c": 2.84, "mean": 4.36}, "equal_relaxation_times": {"field along a": 2.62, "field along b": 6.13, "field along c": 1.91, "mean": 3.55}}, "PBEsol": {"equal_mean_free_paths": {"field along a": 3.01, "field along b": 6.56, "field along c": 1.76, "mean": 3.78}, "equal_relaxation_times": {"field along a": 2.31, "field along b": 6.01, "field along c": 1.3, "mean": 3.21}}, "LAK": {"equal_mean_free_paths": {"field along a": 3.2, "field along b": 7.19, "field along c": 3.97, "mean": 4.79}, "equal_relaxation_times": {"field along a": 2.62, "field along b": 5.82, "field along c": 2.5, "mean": 3.65}}, "HSE06": {"equal_mean_free_paths": {"field along a": 5.17, "field along b": 9.6, "field along c": 4.56, "mean": 6.44}, "equal_relaxation_times": {"field along a": 2.82, "field along b": 5.92, "field along c": 1.25, "mean": 3.33}}, "r²SCAN with spin–orbit coupling": {"equal_mean_free_paths": {"field along a": 3.25, "field along b": 7.02, "field along c": 2.92, "mean": 4.4}, "equal_relaxation_times": {"field along a": 2.63, "field along b": 6.26, "field along c": 1.96, "mean": 3.62}}}, "its_mean_for_equal_paths": {"sign": "All 5 methods with a value have it positive, though they share that assumption.", "range_across_methods_1e-10_m3_C": 2.66, "as_percent_of_their_mean_size": 56.0}, "from_that_mean": {"r²SCAN": {"sign": "as of holes", "Hall_density_1e22_per_cm3": 1.43, "Hall_density_per_atom": 0.251, "Hall_mobility_for_each_nm_of_path_cm2_V_s": 1.91}, "PBEsol": {"sign": "as of holes", "Hall_density_1e22_per_cm3": 1.65, "Hall_density_per_atom": 0.29, "Hall_mobility_for_each_nm_of_path_cm2_V_s": 1.75}, "LAK": {"sign": "as of holes", "Hall_density_1e22_per_cm3": 1.3, "Hall_density_per_atom": 0.229, "Hall_mobility_for_each_nm_of_path_cm2_V_s": 1.99}, "HSE06": {"sign": "as of holes", "Hall_density_1e22_per_cm3": 0.969, "Hall_density_per_atom": 0.17, "Hall_mobility_for_each_nm_of_path_cm2_V_s": 2.31}, "r²SCAN with spin–orbit coupling": {"sign": "as of holes", "Hall_density_1e22_per_cm3": 1.42, "Hall_density_per_atom": 0.249, "Hall_mobility_for_each_nm_of_path_cm2_V_s": 1.92}}, "by_band_in_r²SCAN_for_equal_paths": {"about": "The bands near the Fermi level, upwards in energy, but for those with next to no part. Two that a screw axis sticks together on a face of the zone count as one.", "bands": [{"percent_of_the_conductivity": 8.6, "part_of_the_mean_Hall_coefficient_1e-10_m3_C": 2.3}, {"percent_of_the_conductivity": 52.1, "part_of_the_mean_Hall_coefficient_1e-10_m3_C": 6.28}, {"percent_of_the_conductivity": 39.3, "part_of_the_mean_Hall_coefficient_1e-10_m3_C": -4.22}]}, "magnetoresistance": {"about": "The rise of the resistivity in a field, in % and to no finer than 0.001, for equal paths. It depends only on the field times the path. A mean is over fields and currents along x, y and z. These values have no lab check.", "transverse_mean": {"r²SCAN": {"100 T nm": 1.3, "1000 T nm": 47.0}, "PBEsol": {"100 T nm": 1.3, "1000 T nm": 49.0}, "LAK": {"100 T nm": 1.2, "1000 T nm": 45.0}, "HSE06": {"100 T nm": 1.1, "1000 T nm": 44.0}, "r²SCAN with spin–orbit coupling": {"100 T nm": 1.3, "1000 T nm": 47.0}}, "longitudinal_mean": {"r²SCAN": {"100 T nm": 0.28, "1000 T nm": 7.3}, "PBEsol": {"100 T nm": 0.31, "1000 T nm": 7.5}, "LAK": {"100 T nm": 0.26, "1000 T nm": 7.1}, "HSE06": {"100 T nm": 0.25, "1000 T nm": 8.4}, "r²SCAN with spin–orbit coupling": {"100 T nm": 0.27, "1000 T nm": 7.3}}, "in_r²SCAN_at_100_T_nm": {"field along x": {"current along x": 0.28, "current along y": 1.2, "current along z": 2.0}, "field along y": {"current along x": 1.0, "current along y": 0.16, "current along z": 1.7}, "field along z": {"current along x": 0.82, "current along y": 0.99, "current along z": 0.41}}}, "Fermi_surface": {"r²SCAN": {"rho_lambda_1e-16_ohm_m2": {"along a": 28.7, "along b": 17.1, "along c": 26.1, "mean": 22.8}, "mean_speed_1e5_m_s": 5.75, "ballistic_conductance_1e15_S_m2": {"(001)": 0.262, "(100)": 0.272, "(010)": 0.376, "(110)": 0.331, "(101)": 0.297, "(011)": 0.369, "(111)": 0.338}}, "PBEsol": {"rho_lambda_1e-16_ohm_m2": {"along a": 28.3, "along b": 16.4, "along c": 23.7, "mean": 21.6}, "mean_speed_1e5_m_s": 5.66, "ballistic_conductance_1e15_S_m2": {"(001)": 0.286, "(100)": 0.278, "(010)": 0.392, "(110)": 0.347, "(101)": 0.312, "(011)": 0.391, "(111)": 0.357}}, "LAK": {"rho_lambda_1e-16_ohm_m2": {"along a": 29.0, "along b": 17.8, "along c": 29.1, "mean": 24.0}, "mean_speed_1e5_m_s": 5.61, "ballistic_conductance_1e15_S_m2": {"(001)": 0.238, "(100)": 0.266, "(010)": 0.363, "(110)": 0.317, "(101)": 0.283, "(011)": 0.348, "(111)": 0.321}}, "HSE06": {"rho_lambda_1e-16_ohm_m2": {"along a": 38.8, "along b": 18.5, "along c": 36.4, "mean": 27.9}, "mean_speed_1e5_m_s": 6.75, "ballistic_conductance_1e15_S_m2": {"(001)": 0.192, "(100)": 0.209, "(010)": 0.335, "(110)": 0.279, "(101)": 0.226, "(011)": 0.308, "(111)": 0.278}}, "r²SCAN with spin–orbit coupling": {"rho_lambda_1e-16_ohm_m2": {"along a": 28.7, "along b": 17.2, "along c": 26.2, "mean": 22.9}, "mean_speed_1e5_m_s": 5.73, "ballistic_conductance_1e15_S_m2": {"(001)": 0.261, "(100)": 0.271, "(010)": 0.375, "(110)": 0.33, "(101)": 0.297, "(011)": 0.368, "(111)": 0.338}}}, "at_0_K": {"Hall_coefficient_1e-10_m3_C": {"r²SCAN": {"equal_mean_free_paths": {"field along a": 3.24, "field along b": 7.15, "field along c": 1.89, "mean": 4.09}, "equal_relaxation_times": {"field along a": 2.64, "field along b": 6.3, "field along c": 1.91, "mean": 3.61}}}, "largest_change_of_a_component_with_finer_meshes_and_sheets_in_r²SCAN": {"equal_mean_free_paths": {"1e-10_m3_C": 0.003, "percent_of_the_largest_component": 0.0}, "equal_relaxation_times": {"1e-10_m3_C": 0.005, "percent_of_the_largest_component": 0.1}}}, "copper_calculated_likewise": {"Hall_coefficient_at_295_K_1e-10_m3_C": {"with_the_phonons'_scattering": {"r²SCAN": -0.399, "PBEsol": -0.389, "RPBE": -0.477}, "equal_mean_free_paths": {"r²SCAN": -0.357, "PBEsol": -0.358, "LAK": -0.35, "HSE06": -0.375}, "equal_relaxation_times": {"r²SCAN": -0.452, "PBEsol": -0.453, "LAK": -0.444, "HSE06": -0.472}}, "transverse_magnetoresistance_at_100_T_nm_percent": {"r²SCAN": 0.027, "PBEsol": 0.027, "LAK": 0.027, "HSE06": 0.028}}, "structure_in_r²SCAN": {"conventional_cell": {"lengths_A": [5.8062, 6.3961, 6.616], "angles_deg": [90.0, 90.0, 90.0]}, "primitive_vectors_A": [[-2.9031, 3.1981, 3.308], [2.9031, -3.1981, 3.308], [2.9031, 3.1981, -3.308]], "fractional_sites": [["Ba", 0.0, 0.0, 0.0], ["Ni", 0.5, 0.2305, 0.7305], ["Ni", 0.5, 0.7695, 0.2695], ["P", 0.7495, 0.5, 0.2495], ["P", 0.2505, 0.5, 0.7505], ["P", 0.2391, 0.7391, 0.5], ["P", 0.7609, 0.2609, 0.5]]}, "notes_on_the_results": {"doubts": ["In HSE06 the program warned of a possible lower state, with a gap or unpaired spins, though true metals can get that warning too. None was searched for."]}, "run_times": ["r²SCAN relaxation of the crystal, with a search for lower electronic states, in our DFT code (7 atoms): 945 s on 32 vCPUs (Intel Xeon).", "r²SCAN Fermi sheets at 295 K, with their orbits in a magnetic field, in our DFT code (7 atoms): 144 s on 16 vCPUs (Intel Xeon).", "r²SCAN Fermi sheets at 0 K, with their orbits in a magnetic field, in our DFT code, 2 runs (7 atoms): 28 to 70 s each on 16 vCPUs (Intel Xeon).", "PBEsol Fermi sheets at 295 K, with their orbits in a magnetic field, in our DFT code (7 atoms): 121 s on 16 vCPUs (AMD EPYC).", "LAK Fermi sheets at 295 K, with their orbits in a magnetic field, in our DFT code (7 atoms): 104 s on 16 vCPUs (AMD EPYC).", "HSE06 Fermi sheets at 295 K, with their orbits in a magnetic field, in our DFT code (7 atoms): 653 s on 16 vCPUs (Intel Xeon).", "r²SCAN with spin–orbit coupling Fermi sheets at 295 K, with their orbits in a magnetic field, in our DFT code (7 atoms): 127 s on 16 vCPUs (AMD EPYC)."]}